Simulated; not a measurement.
{"material": "amorphous Ge₀.₉Tb₀.₁O₁.₉₅ on GaN", "family": "amorphous insulators on GaN and silicon carbide", "design": {"channel": "GaN", "host": "Ge", "guest": "Tb", "share": 0.1, "nitrogen": 0}, "what": "one periodic stack of amorphous Ge₀.₉Tb₀.₁O₁.₉₅ and GaN(0001), with two interfaces", "formula": "Ga120Tb4Ge36H18N120O87", "method": "Quenched from the melt with the learned potential PET-MAD, and partly relaxed in r²SCAN (our DFT code) with the channel's inner planes held. The barriers use this stack's line-up, HSE06 edges for the channel, and dielectric-dependent PBE0 edges for the vibrating glass. The channel is two mirrored halves, whose backs are capped with hydrogen and face each other across a gap.", "check_against_measurements": {"summary": "Barriers for holes were compared with 18 photoemission values from three groups, mostly of simple oxides on GaN. A change of insulator within one group's values was 0.63 eV off, against 1.03 eV for predicting no change, but among the metal oxides alone it was hardly better than predicting no change. Barriers for electrons failed the same check (1.6 eV off, no better than no change), and oxynitrides, the interface's own dipole and the other properties are unchecked.", "properties": {"barrier for holes": {"bar": "missed, with an error in a change of 0.63 eV, where 0.5 was allowed and predicting no change gives 1.03", "least_change_taken_as_resolved": "0.65 eV"}}, "failed": {"barrier for electrons": "an error in a change of 1.63 eV, against a bar of 0.50 and 1.60 for predicting no change"}}, "known_limit": "Against 12 measured cases on GaN and SiC, ten of this method's conduction edges were within about 0.8 eV, as often high as low. MgO's was about 3 eV too low, and that of an oxide of Al and Ti 1.5 eV too high. So a change in the barrier for electrons between insulators was no better than predicting none. Where our DFT code holds a lanthanide's 4f shell in the core, it uses pslibrary's PAW files with an added f projector. That projector was set by agreement with VASP, so a repeat in VASP isn't wholly independent.", "caveats": ["The learned potential treated Tb as Y. DFT has Tb with its 4f shell in the core, so the edges leave out any 4f levels.", "By our own rule, a cell is partly crystallised if its cations' strongest Bragg peak is over half a perfect crystal's. Glassy ones have 0.15 to 0.4 of it, and some lie between.", "The hybrid's gaps of these glasses can miss those of real films by about 2 eV either way. Silica's is 9.9 eV against a measured 8.9 (Afanas'ev and Stesmans, 2000), and MgO's barriers on GaN are 2.3 eV for holes and 0.1 for electrons, against a measured 1.2 and 2.8 (Supardan and colleagues, 2019)."], "quench_ps": 13.8, "partly_crystallised": false, "strongest_bragg_peak_of_the_cations": 0.217, "barriers_ev": {"electrons": 0.681, "holes": 2.637}, "r2scan_gap_at_one_k_point_ev": 2.107, "largest_force_left_ev_angstrom": 0.163, "structure_from_learned_potential": {"lattice_angstrom": [[9.567, 5.524, 0.0], [-9.567, 5.524, 0.0], [0.0, 0.0, 48.847]], "sites_fractional": [["Ga", 0.0014, 0.4934, 0.5772], ["Ga", 0.1726, 0.8441, 0.5779], ["Ga", 0.9982, 0.9996, 0.5745], ["Ga", 0.1683, 0.3284, 0.5725], ["Ga", 0.3368, 0.6689, 0.5734], ["Ga", 0.3379, 0.1678, 0.5721], ["Ga", 0.4989, 0.501, 0.5739], ["Ga", 0.6645, 0.8326, 0.5743], ["Ga", 0.4979, 0.9954, 0.5745], ["Ga", 0.6638, 0.3321, 0.5683], ["Ga", 0.832, 0.6696, 0.5758], ["Ga", 0.8322, 0.1627, 0.5724], ["N", 0.1635, 0.6678, 0.5641], ["N", 0.3356, 0.9988, 0.5603], ["N", 0.1676, 0.1621, 0.5602], ["N", 0.3318, 0.4986, 0.5605], ["N", 0.5019, 0.8333, 0.5599], ["N", 0.5023, 0.3384, 0.5593], ["N", 0.667, 0.6679, 0.5608], ["N", 0.8297, 0.9955, 0.5604], ["N", 0.6631, 0.1651, 0.5606], ["N", 0.8361, 0.5003, 0.5634], ["N", 0.001, 0.8327, 0.5626], ["N", 0.0009, 0.331, 0.5608], ["Ga", 0.166, 0.6677, 0.5228], ["Ga", 0.3331, 0.9987, 0.5213], ["Ga", 0.1662, 0.1656, 0.5208], ["Ga", 0.3335, 0.5002, 0.521], ["Ga", 0.5007, 0.8334, 0.5209], ["Ga", 0.499, 0.3342, 0.5199], ["Ga", 0.667, 0.6674, 0.5214], ["Ga", 0.8326, 0.9984, 0.521], ["Ga", 0.6655, 0.1645, 0.5205], ["Ga", 0.8356, 0.502, 0.5216], ["Ga", 0.0011, 0.8336, 0.5224], ["Ga", 0.0005, 0.3338, 0.5212], ["N", 0.0, 0.5, 0.5081], ["N", 0.1667, 0.8333, 0.5081], ["N", 0.0, 0.0, 0.5081], ["N", 0.1667, 0.3333, 0.5081], ["N", 0.3333, 0.6667, 0.5081], ["N", 0.3333, 0.1667, 0.5081], ["N", 0.5, 0.5, 0.5081], ["N", 0.6667, 0.8333, 0.5081], ["N", 0.5, 0.0, 0.5081], ["N", 0.6667, 0.3333, 0.5081], ["N", 0.8333, 0.6667, 0.5081], ["N", 0.8333, 0.1667, 0.5081], ["Ga", 0.0, 0.5, 0.4681], ["Ga", 0.1667, 0.8333, 0.4681], ["Ga", 0.0, 0.0, 0.4681], ["Ga", 0.1667, 0.3333, 0.4681], ["Ga", 0.3333, 0.6667, 0.4681], ["Ga", 0.3333, 0.1667, 0.4681], ["Ga", 0.5, 0.5, 0.4681], ["Ga", 0.6667, 0.8333, 0.4681], ["Ga", 0.5, 0.0, 0.4681], ["Ga", 0.6667, 0.3333, 0.4681], ["Ga", 0.8333, 0.6667, 0.4681], ["Ga", 0.8333, 0.1667, 0.4681], ["N", 0.1667, 0.6667, 0.455], ["N", 0.3333, 1.0, 0.455], ["N", 0.1667, 0.1667, 0.455], ["N", 0.3333, 0.5, 0.455], ["N", 0.5, 0.8333, 0.455], ["N", 0.5, 0.3333, 0.455], ["N", 0.6667, 0.6667, 0.455], ["N", 0.8333, 1.0, 0.455], ["N", 0.6667, 0.1667, 0.455], ["N", 0.8333, 0.5, 0.455], ["N", 0.0, 0.8333, 0.455], ["N", 1.0, 0.3333, 0.455], ["Ga", 0.1667, 0.6667, 0.4149], ["Ga", 0.3333, 1.0, 0.4149], ["Ga", 0.1667, 0.1667, 0.4149], ["Ga", 0.3333, 0.5, 0.4149], ["Ga", 0.5, 0.8333, 0.4149], ["Ga", 0.5, 0.3333, 0.4149], ["Ga", 0.6667, 0.6667, 0.4149], ["Ga", 0.8333, 1.0, 0.4149], ["Ga", 0.6667, 0.1667, 0.4149], ["Ga", 0.8333, 0.5, 0.4149], ["Ga", 0.0, 0.8333, 0.4149], ["Ga", 1.0, 0.3333, 0.4149], ["N", 0.0, 0.5, 0.4018], ["N", 0.1667, 0.8333, 0.4018], ["N", 0.0, 0.0, 0.4018], ["N", 0.1667, 0.3333, 0.4018], ["N", 0.3333, 0.6667, 0.4018], ["N", 0.3333, 0.1667, 0.4018], ["N", 0.5, 0.5, 0.4018], ["N", 0.6667, 0.8333, 0.4018], ["N", 0.5, 0.0, 0.4018], ["N", 0.6667, 0.3333, 0.4018], ["N", 0.8333, 0.6667, 0.4018], ["N", 0.8333, 0.1667, 0.4018], ["Ga", 0.0, 0.5, 0.3617], ["Ga", 0.1667, 0.8333, 0.3617], ["Ga", 0.0, 0.0, 0.3617], ["Ga", 0.1667, 0.3333, 0.3617], ["Ga", 0.3333, 0.6667, 0.3617], ["Ga", 0.3333, 0.1667, 0.3617], ["Ga", 0.5, 0.5, 0.3617], ["Ga", 0.6667, 0.8333, 0.3617], ["Ga", 0.5, 0.0, 0.3617], ["Ga", 0.6667, 0.3333, 0.3617], ["Ga", 0.8333, 0.6667, 0.3617], ["Ga", 0.8333, 0.1667, 0.3617], ["N", 0.1667, 0.6667, 0.3486], ["N", 0.3333, 1.0, 0.3486], ["N", 0.1667, 0.1667, 0.3486], ["N", 0.3333, 0.5, 0.3486], ["N", 0.5, 0.8333, 0.3486], ["N", 0.5, 0.3333, 0.3486], ["N", 0.6667, 0.6667, 0.3486], ["N", 0.8333, 1.0, 0.3486], ["N", 0.6667, 0.1667, 0.3486], ["N", 0.8333, 0.5, 0.3486], ["N", 0.0, 0.8333, 0.3486], ["N", 1.0, 0.3333, 0.3486], ["H", 0.3333, 1.0, 0.3277], ["H", 0.1667, 0.1667, 0.3277], ["H", 0.3333, 0.5, 0.3277], ["H", 0.5, 0.8333, 0.3277], ["H", 0.6667, 0.6667, 0.3277], ["H", 0.6667, 0.1667, 0.3277], ["H", 0.8333, 0.5, 0.3277], ["H", 0.0, 0.8333, 0.3277], ["H", 1.0, 0.3333, 0.3277], ["Ga", 0.0028, 0.5, 0.9988], ["Ga", 0.1703, 0.8332, 0.9993], ["Ga", 0.0053, 0.9994, 0.9979], ["Ga", 0.1731, 0.3329, 0.0003], ["Ga", 0.3366, 0.6656, 0.9984], ["Ga", 0.3377, 0.1665, 0.0006], ["Ga", 0.5058, 0.5031, 0.0024], ["Ga", 0.6712, 0.8366, 0.001], ["Ga", 0.5046, 0.9989, 0.0009], ["Ga", 0.6721, 0.334, 0.9992], ["Ga", 0.8355, 0.6663, 0.9991], ["Ga", 0.8435, 0.1715, 0.9979], ["N", 0.1701, 0.6666, 0.012], ["N", 0.3371, 0.0003, 0.0137], ["N", 0.1709, 0.1653, 0.0131], ["N", 0.3379, 0.5014, 0.0139], ["N", 0.501, 0.8314, 0.0131], ["N", 0.5037, 0.3338, 0.0128], ["N", 0.6713, 0.6687, 0.0143], ["N", 0.8414, 0.0046, 0.0121], ["N", 0.6748, 0.1681, 0.0128], ["N", 0.8358, 0.5002, 0.0126], ["N", 0.0017, 0.8319, 0.0126], ["N", 0.0078, 0.3364, 0.0129], ["Ga", 0.167, 0.6665, 0.0522], ["Ga", 0.3335, 0.9996, 0.0531], ["Ga", 0.1668, 0.1661, 0.0528], ["Ga", 0.3336, 0.5006, 0.0532], ["Ga", 0.4997, 0.8326, 0.0529], ["Ga", 0.5004, 0.333, 0.053], ["Ga", 0.6681, 0.6673, 0.0535], ["Ga", 0.8353, 0.0015, 0.0523], ["Ga", 0.6685, 0.1671, 0.0526], ["Ga", 0.8337, 0.5, 0.0525], ["Ga", 0.0001, 0.8333, 0.0524], ["Ga", 0.0008, 0.3337, 0.0526], ["N", 0.0, 0.5, 0.0663], ["N", 0.1667, 0.8333, 0.0663], ["N", 0.0, 0.0, 0.0663], ["N", 0.1667, 0.3333, 0.0663], ["N", 0.3333, 0.6667, 0.0663], ["N", 0.3333, 0.1667, 0.0663], ["N", 0.5, 0.5, 0.0663], ["N", 0.6667, 0.8333, 0.0663], ["N", 0.5, 0.0, 0.0663], ["N", 0.6667, 0.3333, 0.0663], ["N", 0.8333, 0.6667, 0.0663], ["N", 0.8333, 0.1667, 0.0663], ["Ga", 0.0, 0.5, 0.1063], ["Ga", 0.1667, 0.8333, 0.1063], ["Ga", 0.0, 0.0, 0.1063], ["Ga", 0.1667, 0.3333, 0.1063], ["Ga", 0.3333, 0.6667, 0.1063], ["Ga", 0.3333, 0.1667, 0.1063], ["Ga", 0.5, 0.5, 0.1063], ["Ga", 0.6667, 0.8333, 0.1063], ["Ga", 0.5, 0.0, 0.1063], ["Ga", 0.6667, 0.3333, 0.1063], ["Ga", 0.8333, 0.6667, 0.1063], ["Ga", 0.8333, 0.1667, 0.1063], ["N", 0.1667, 0.6667, 0.1194], ["N", 0.3333, 1.0, 0.1194], ["N", 0.1667, 0.1667, 0.1194], ["N", 0.3333, 0.5, 0.1194], ["N", 0.5, 0.8333, 0.1194], ["N", 0.5, 0.3333, 0.1194], ["N", 0.6667, 0.6667, 0.1194], ["N", 0.8333, 1.0, 0.1194], ["N", 0.6667, 0.1667, 0.1194], ["N", 0.8333, 0.5, 0.1194], ["N", 0.0, 0.8333, 0.1194], ["N", 1.0, 0.3333, 0.1194], ["Ga", 0.1667, 0.6667, 0.1595], ["Ga", 0.3333, 1.0, 0.1595], ["Ga", 0.1667, 0.1667, 0.1595], ["Ga", 0.3333, 0.5, 0.1595], ["Ga", 0.5, 0.8333, 0.1595], ["Ga", 0.5, 0.3333, 0.1595], ["Ga", 0.6667, 0.6667, 0.1595], ["Ga", 0.8333, 1.0, 0.1595], ["Ga", 0.6667, 0.1667, 0.1595], ["Ga", 0.8333, 0.5, 0.1595], ["Ga", 0.0, 0.8333, 0.1595], ["Ga", 1.0, 0.3333, 0.1595], ["N", 0.0, 0.5, 0.1726], ["N", 0.1667, 0.8333, 0.1726], ["N", 0.0, 0.0, 0.1726], ["N", 0.1667, 0.3333, 0.1726], ["N", 0.3333, 0.6667, 0.1726], ["N", 0.3333, 0.1667, 0.1726], ["N", 0.5, 0.5, 0.1726], ["N", 0.6667, 0.8333, 0.1726], ["N", 0.5, 0.0, 0.1726], ["N", 0.6667, 0.3333, 0.1726], ["N", 0.8333, 0.6667, 0.1726], ["N", 0.8333, 0.1667, 0.1726], ["Ga", 0.0, 0.5, 0.2127], ["Ga", 0.1667, 0.8333, 0.2127], ["Ga", 0.0, 0.0, 0.2127], ["Ga", 0.1667, 0.3333, 0.2127], ["Ga", 0.3333, 0.6667, 0.2127], ["Ga", 0.3333, 0.1667, 0.2127], ["Ga", 0.5, 0.5, 0.2127], ["Ga", 0.6667, 0.8333, 0.2127], ["Ga", 0.5, 0.0, 0.2127], ["Ga", 0.6667, 0.3333, 0.2127], ["Ga", 0.8333, 0.6667, 0.2127], ["Ga", 0.8333, 0.1667, 0.2127], ["N", 0.1667, 0.6667, 0.2258], ["N", 0.3333, 1.0, 0.2258], ["N", 0.1667, 0.1667, 0.2258], ["N", 0.3333, 0.5, 0.2258], ["N", 0.5, 0.8333, 0.2258], ["N", 0.5, 0.3333, 0.2258], ["N", 0.6667, 0.6667, 0.2258], ["N", 0.8333, 1.0, 0.2258], ["N", 0.6667, 0.1667, 0.2258], ["N", 0.8333, 0.5, 0.2258], ["N", 0.0, 0.8333, 0.2258], ["N", 1.0, 0.3333, 0.2258], ["H", 0.3333, 1.0, 0.2467], ["H", 0.1667, 0.1667, 0.2467], ["H", 0.3333, 0.5, 0.2467], ["H", 0.5, 0.8333, 0.2467], ["H", 0.6667, 0.6667, 0.2467], ["H", 0.6667, 0.1667, 0.2467], ["H", 0.8333, 0.5, 0.2467], ["H", 0.0, 0.8333, 0.2467], ["H", 1.0, 0.3333, 0.2467], ["O", 0.3155, 0.7657, 0.7766], ["O", 0.9956, 0.8846, 0.7025], ["O", 0.7808, 0.4222, 0.8529], ["O", 0.1285, 0.5447, 0.6746], ["O", 0.7815, 0.1537, 0.8156], ["O", 0.1024, 0.4247, 0.9198], ["Ge", 0.6939, 0.8568, 0.8993], ["O", 0.319, 0.0044, 0.799], ["O", 0.6668, 0.976, 0.9184], ["Ge", 0.1131, 0.6659, 0.8436], ["Ge", 0.6183, 0.3887, 0.8457], ["O", 0.424, 0.0806, 0.6541], ["Ge", 0.1553, 0.2169, 0.8479], ["O", 0.4878, 0.6963, 0.7495], ["O", 0.2917, 0.693, 0.8409], ["O", 0.0043, 0.2509, 0.6495], ["Ge", 0.9459, 0.3476, 0.9418], ["O", 0.8351, 0.9176, 0.8786], ["O", 0.8602, 0.8896, 0.7584], ["O", 0.885, 0.1954, 0.9608], ["Ge", 0.6998, 0.09, 0.7848], ["O", 0.6462, 0.3109, 0.9618], ["O", 0.3739, 0.9358, 0.8673], ["Ge", 0.6925, 0.132, 0.9038], ["O", 0.6283, 0.6441, 0.6608], ["O", 0.3603, 0.6726, 0.6102], ["O", 0.1832, 0.8118, 0.6811], ["O", 0.6133, 0.9465, 0.6579], ["O", 0.5705, 0.8293, 0.8694], ["Ge", 0.1735, 0.9689, 0.8182], ["O", 0.3503, 0.1446, 0.9609], ["O", 0.1529, 0.823, 0.7393], ["O", 0.9792, 0.4894, 0.9616], ["O", 0.3926, 0.1926, 0.6073], ["O", 0.0168, 0.5321, 0.819], ["Ge", 0.5841, 0.2284, 0.6637], ["O", 0.9748, 0.0245, 0.6103], ["O", 0.6635, 0.5944, 0.7632], ["O", 0.5161, 0.2151, 0.8319], ["O", 0.8103, 0.6771, 0.6128], ["O", 0.6368, 0.8043, 0.6139], ["Ge", 0.5781, 0.9828, 0.6908], ["O", 0.8045, 0.6537, 0.9618], ["Ge", 0.8811, 0.285, 0.6309], ["Ge", 0.4966, 0.8344, 0.6305], ["O", 0.186, 0.3171, 0.6098], ["O", 0.1876, 0.1156, 0.6488], ["O", 0.3837, 0.4796, 0.916], ["Ge", 0.3088, 0.5224, 0.8344], ["O", 0.5717, 0.3746, 0.6699], ["Ge", 0.1887, 0.6968, 0.7518], ["O", 0.8367, 0.1706, 0.7612], ["Ge", 0.2937, 0.0611, 0.6307], ["O", 0.4322, 0.5542, 0.8601], ["Ge", 0.9011, 0.844, 0.7895], ["Ge", 0.2824, 0.7289, 0.6859], ["O", 0.7007, 0.0076, 0.7163], ["Ge", 0.4007, 0.7992, 0.8714], ["Tb", 0.8904, 0.3091, 0.8482], ["Ge", 0.3996, 0.4266, 0.8844], ["O", 0.981, 0.1564, 0.846], ["O", 0.0449, 0.0126, 0.9611], ["Ge", 0.5032, 0.4834, 0.6765], ["O", 0.7861, 0.8172, 0.8147], ["Ge", 0.6202, 0.4646, 0.7873], ["O", 0.574, 0.1317, 0.7753], ["Ge", 0.028, 0.4953, 0.7046], ["O", 0.5375, 0.1429, 0.9135], ["Ge", 0.4624, 0.7453, 0.7818], ["Ge", 0.935, 0.5558, 0.7891], ["Ge", 0.0647, 0.7794, 0.7074], ["Tb", 0.3567, 0.1066, 0.8824], ["Ge", 0.6748, 0.6846, 0.9507], ["O", 0.002, 0.4482, 0.6146], ["O", 0.4113, 0.6071, 0.8048], ["O", 0.1903, 0.9006, 0.614], ["O", 0.333, 0.6379, 0.961], ["O", 0.7996, 0.1488, 0.6085], ["O", 0.3155, 0.6818, 0.8981], ["O", 0.2168, 0.016, 0.9137], ["O", 0.7196, 0.1283, 0.869], ["O", 0.9197, 0.321, 0.7101], ["O", 0.2453, 0.348, 0.8228], ["Ge", 0.1773, 0.9902, 0.9479], ["O", 0.1463, 0.4416, 0.8604], ["O", 0.051, 0.6024, 0.8764], ["O", 0.4884, 0.9613, 0.6109], ["O", 0.0371, 0.5432, 0.763], ["O", 0.4689, 0.3051, 0.7801], ["O", 0.6079, 0.1546, 0.6934], ["O", 0.062, 0.9946, 0.7976], ["O", 0.214, 0.3375, 0.9635], ["O", 0.0982, 0.8081, 0.8351], ["O", 0.3395, 0.4331, 0.665], ["O", 0.5178, 0.3648, 0.8766], ["Tb", 0.7665, 0.9626, 0.8409], ["O", 0.9571, 0.7205, 0.785], ["Ge", 0.4709, 0.1657, 0.7972], ["O", 0.3681, 0.719, 0.6567], ["Ge", 0.6535, 0.6529, 0.6256], ["O", 0.834, 0.2959, 0.9126], ["O", 0.6094, 0.5038, 0.8218], ["O", 0.5112, 0.5081, 0.6109], ["O", 0.2026, 0.6135, 0.7209], ["O", 0.1781, 0.8473, 0.9621], ["Ge", 0.882, 0.9107, 0.7232], ["Ge", 0.5142, 0.1517, 0.9503], ["Ge", 0.3405, 0.4936, 0.9499], ["O", 0.9645, 0.0926, 0.7179], ["O", 0.2143, 0.0911, 0.8446], ["O", 0.6789, 0.8303, 0.9641], ["O", 0.75, 0.305, 0.6468], ["O", 0.6541, 0.6993, 0.9152], ["O", 0.51, 0.0062, 0.9635], ["O", 0.5125, 0.5287, 0.9632], ["Ge", 0.0831, 0.1646, 0.6306], ["O", 0.2451, 0.2639, 0.8798], ["O", 0.7209, 0.7685, 0.7132], ["Tb", 0.2301, 0.4959, 0.639], ["O", 0.9451, 0.5946, 0.7079], ["Ge", 0.5959, 0.6408, 0.7346], ["Ge", 0.1524, 0.5339, 0.892], ["Ge", 0.8541, 0.1581, 0.7261], ["O", 0.5037, 0.5015, 0.7127], ["O", 0.6048, 0.9057, 0.7931], ["O", 0.7608, 0.4265, 0.7872], ["O", 0.4248, 0.8498, 0.706]]}, "structure_after_r2scan": {"lattice_angstrom": [[9.567, 5.524, 0.0], [-9.567, 5.524, 0.0], [0.0, 0.0, 48.847]], "sites_fractional": [["Ga", 0.998, 0.4946, 0.5773], ["Ga", 0.1702, 0.8463, 0.5781], ["Ga", 0.996, 0.0016, 0.5747], ["Ga", 0.1675, 0.3303, 0.573], ["Ga", 0.3356, 0.6672, 0.5734], ["Ga", 0.3357, 0.1684, 0.5721], ["Ga", 0.499, 0.5007, 0.5743], ["Ga", 0.6628, 0.832, 0.5741], ["Ga", 0.4967, 0.9963, 0.5735], ["Ga", 0.6629, 0.3325, 0.5682], ["Ga", 0.8313, 0.6716, 0.576], ["Ga", 0.83, 0.1636, 0.5728], ["N", 0.163, 0.6688, 0.5647], ["N", 0.3334, 0.9999, 0.5604], ["N", 0.1655, 0.164, 0.5605], ["N", 0.3318, 0.4981, 0.5607], ["N", 0.4998, 0.8323, 0.5599], ["N", 0.5006, 0.3376, 0.5595], ["N", 0.6659, 0.668, 0.5608], ["N", 0.8276, 0.9968, 0.5606], ["N", 0.6621, 0.1655, 0.5602], ["N", 0.8343, 0.5018, 0.5634], ["N", 0.9997, 0.8351, 0.5626], ["N", 0.9993, 0.3326, 0.5613], ["Ga", 0.166, 0.6679, 0.5229], ["Ga", 0.3328, 0.999, 0.5212], ["Ga", 0.1659, 0.1659, 0.521], ["Ga", 0.3334, 0.4998, 0.5211], ["Ga", 0.5006, 0.8332, 0.5207], ["Ga", 0.4989, 0.3342, 0.52], ["Ga", 0.6668, 0.6673, 0.5214], ["Ga", 0.8324, 0.9987, 0.5211], ["Ga", 0.6655, 0.1649, 0.5203], ["Ga", 0.8355, 0.5024, 0.5215], ["Ga", 0.0007, 0.8341, 0.5223], ["Ga", 0.0003, 0.3337, 0.5214], ["N", 0.0, 0.5, 0.5081], ["N", 0.1667, 0.8333, 0.5081], ["N", 0.0, 0.0, 0.5081], ["N", 0.1667, 0.3333, 0.5081], ["N", 0.3333, 0.6667, 0.5081], ["N", 0.3333, 0.1667, 0.5081], ["N", 0.5, 0.5, 0.5081], ["N", 0.6667, 0.8333, 0.5081], ["N", 0.5, 0.0, 0.5081], ["N", 0.6667, 0.3333, 0.5081], ["N", 0.8333, 0.6667, 0.5081], ["N", 0.8333, 0.1667, 0.5081], ["Ga", 0.0, 0.5, 0.4681], ["Ga", 0.1667, 0.8333, 0.4681], ["Ga", 0.0, 0.0, 0.4681], ["Ga", 0.1667, 0.3333, 0.4681], ["Ga", 0.3333, 0.6667, 0.4681], ["Ga", 0.3333, 0.1667, 0.4681], ["Ga", 0.5, 0.5, 0.4681], ["Ga", 0.6667, 0.8333, 0.4681], ["Ga", 0.5, 0.0, 0.4681], ["Ga", 0.6667, 0.3333, 0.4681], ["Ga", 0.8333, 0.6667, 0.4681], ["Ga", 0.8333, 0.1667, 0.4681], ["N", 0.1667, 0.6667, 0.455], ["N", 0.3333, 1.0, 0.455], ["N", 0.1667, 0.1667, 0.455], ["N", 0.3333, 0.5, 0.455], ["N", 0.5, 0.8333, 0.455], ["N", 0.5, 0.3333, 0.455], ["N", 0.6667, 0.6667, 0.455], ["N", 0.8333, 1.0, 0.455], ["N", 0.6667, 0.1667, 0.455], ["N", 0.8333, 0.5, 0.455], ["N", 0.0, 0.8333, 0.455], ["N", 1.0, 0.3333, 0.455], ["Ga", 0.1667, 0.6667, 0.4149], ["Ga", 0.3333, 1.0, 0.4149], ["Ga", 0.1667, 0.1667, 0.4149], ["Ga", 0.3333, 0.5, 0.4149], ["Ga", 0.5, 0.8333, 0.4149], ["Ga", 0.5, 0.3333, 0.4149], ["Ga", 0.6667, 0.6667, 0.4149], ["Ga", 0.8333, 1.0, 0.4149], ["Ga", 0.6667, 0.1667, 0.4149], ["Ga", 0.8333, 0.5, 0.4149], ["Ga", 0.0, 0.8333, 0.4149], ["Ga", 1.0, 0.3333, 0.4149], ["N", 0.0, 0.5, 0.4018], ["N", 0.1667, 0.8333, 0.4018], ["N", 0.0, 0.0, 0.4018], ["N", 0.1667, 0.3333, 0.4018], ["N", 0.3333, 0.6667, 0.4018], ["N", 0.3333, 0.1667, 0.4018], ["N", 0.5, 0.5, 0.4018], ["N", 0.6667, 0.8333, 0.4018], ["N", 0.5, 0.0, 0.4018], ["N", 0.6667, 0.3333, 0.4018], ["N", 0.8333, 0.6667, 0.4018], ["N", 0.8333, 0.1667, 0.4018], ["Ga", 0.0, 0.5, 0.3617], ["Ga", 0.1667, 0.8333, 0.3617], ["Ga", 0.0, 0.0, 0.3617], ["Ga", 0.1667, 0.3333, 0.3617], ["Ga", 0.3333, 0.6667, 0.3617], ["Ga", 0.3333, 0.1667, 0.3617], ["Ga", 0.5, 0.5, 0.3617], ["Ga", 0.6667, 0.8333, 0.3617], ["Ga", 0.5, 0.0, 0.3617], ["Ga", 0.6667, 0.3333, 0.3617], ["Ga", 0.8333, 0.6667, 0.3617], ["Ga", 0.8333, 0.1667, 0.3617], ["N", 0.1667, 0.6667, 0.3486], ["N", 0.3333, 1.0, 0.3486], ["N", 0.1667, 0.1667, 0.3486], ["N", 0.3333, 0.5, 0.3486], ["N", 0.5, 0.8333, 0.3486], ["N", 0.5, 0.3333, 0.3486], ["N", 0.6667, 0.6667, 0.3486], ["N", 0.8333, 1.0, 0.3486], ["N", 0.6667, 0.1667, 0.3486], ["N", 0.8333, 0.5, 0.3486], ["N", 0.0, 0.8333, 0.3486], ["N", 1.0, 0.3333, 0.3486], ["H", 0.3333, 1.0, 0.3277], ["H", 0.1667, 0.1667, 0.3277], ["H", 0.3333, 0.5, 0.3277], ["H", 0.5, 0.8333, 0.3277], ["H", 0.6667, 0.6667, 0.3277], ["H", 0.6667, 0.1667, 0.3277], ["H", 0.8333, 0.5, 0.3277], ["H", 0.0, 0.8333, 0.3277], ["H", 1.0, 0.3333, 0.3277], ["Ga", 0.9993, 0.4993, 0.9992], ["Ga", 0.1676, 0.8326, 0.0], ["Ga", 0.0019, 0.9987, 0.999], ["Ga", 0.1708, 0.332, 0.0012], ["Ga", 0.3337, 0.6663, 0.9999], ["Ga", 0.3339, 0.1657, 0.0012], ["Ga", 0.5038, 0.5025, 0.003], ["Ga", 0.6689, 0.8362, 0.0015], ["Ga", 0.5021, 0.9985, 0.0015], ["Ga", 0.6695, 0.3336, 0.9997], ["Ga", 0.8339, 0.6661, 0.9995], ["Ga", 0.8394, 0.1703, 0.9985], ["N", 0.1664, 0.6656, 0.0125], ["N", 0.3347, 0.0001, 0.0139], ["N", 0.1683, 0.1646, 0.0136], ["N", 0.3362, 0.5012, 0.0143], ["N", 0.4996, 0.8317, 0.0135], ["N", 0.501, 0.3329, 0.013], ["N", 0.6697, 0.6684, 0.0144], ["N", 0.8383, 0.0042, 0.0124], ["N", 0.6722, 0.1679, 0.0131], ["N", 0.8331, 0.4999, 0.0129], ["N", 0.9993, 0.8314, 0.013], ["N", 0.005, 0.3357, 0.0129], ["Ga", 0.1663, 0.6664, 0.0526], ["Ga", 0.3332, 0.9997, 0.0534], ["Ga", 0.1666, 0.1661, 0.0532], ["Ga", 0.3333, 0.5004, 0.0536], ["Ga", 0.4996, 0.8328, 0.0533], ["Ga", 0.5002, 0.3329, 0.0533], ["Ga", 0.6679, 0.6673, 0.0537], ["Ga", 0.8349, 0.0016, 0.0526], ["Ga", 0.6682, 0.1671, 0.0528], ["Ga", 0.8333, 0.5003, 0.0528], ["Ga", 0.9996, 0.833, 0.0527], ["Ga", 0.0004, 0.3337, 0.0528], ["N", 0.0, 0.5, 0.0663], ["N", 0.1667, 0.8333, 0.0663], ["N", 0.0, 0.0, 0.0663], ["N", 0.1667, 0.3333, 0.0663], ["N", 0.3333, 0.6667, 0.0663], ["N", 0.3333, 0.1667, 0.0663], ["N", 0.5, 0.5, 0.0663], ["N", 0.6667, 0.8333, 0.0663], ["N", 0.5, 0.0, 0.0663], ["N", 0.6667, 0.3333, 0.0663], ["N", 0.8333, 0.6667, 0.0663], ["N", 0.8333, 0.1667, 0.0663], ["Ga", 0.0, 0.5, 0.1063], ["Ga", 0.1667, 0.8333, 0.1063], ["Ga", 0.0, 0.0, 0.1063], ["Ga", 0.1667, 0.3333, 0.1063], ["Ga", 0.3333, 0.6667, 0.1063], ["Ga", 0.3333, 0.1667, 0.1063], ["Ga", 0.5, 0.5, 0.1063], ["Ga", 0.6667, 0.8333, 0.1063], ["Ga", 0.5, 0.0, 0.1063], ["Ga", 0.6667, 0.3333, 0.1063], ["Ga", 0.8333, 0.6667, 0.1063], ["Ga", 0.8333, 0.1667, 0.1063], ["N", 0.1667, 0.6667, 0.1194], ["N", 0.3333, 1.0, 0.1194], ["N", 0.1667, 0.1667, 0.1194], ["N", 0.3333, 0.5, 0.1194], ["N", 0.5, 0.8333, 0.1194], ["N", 0.5, 0.3333, 0.1194], ["N", 0.6667, 0.6667, 0.1194], ["N", 0.8333, 1.0, 0.1194], ["N", 0.6667, 0.1667, 0.1194], ["N", 0.8333, 0.5, 0.1194], ["N", 0.0, 0.8333, 0.1194], ["N", 1.0, 0.3333, 0.1194], ["Ga", 0.1667, 0.6667, 0.1595], ["Ga", 0.3333, 1.0, 0.1595], ["Ga", 0.1667, 0.1667, 0.1595], ["Ga", 0.3333, 0.5, 0.1595], ["Ga", 0.5, 0.8333, 0.1595], ["Ga", 0.5, 0.3333, 0.1595], ["Ga", 0.6667, 0.6667, 0.1595], ["Ga", 0.8333, 1.0, 0.1595], ["Ga", 0.6667, 0.1667, 0.1595], ["Ga", 0.8333, 0.5, 0.1595], ["Ga", 0.0, 0.8333, 0.1595], ["Ga", 1.0, 0.3333, 0.1595], ["N", 0.0, 0.5, 0.1726], ["N", 0.1667, 0.8333, 0.1726], ["N", 0.0, 0.0, 0.1726], ["N", 0.1667, 0.3333, 0.1726], ["N", 0.3333, 0.6667, 0.1726], ["N", 0.3333, 0.1667, 0.1726], ["N", 0.5, 0.5, 0.1726], ["N", 0.6667, 0.8333, 0.1726], ["N", 0.5, 0.0, 0.1726], ["N", 0.6667, 0.3333, 0.1726], ["N", 0.8333, 0.6667, 0.1726], ["N", 0.8333, 0.1667, 0.1726], ["Ga", 0.0, 0.5, 0.2127], ["Ga", 0.1667, 0.8333, 0.2127], ["Ga", 0.0, 0.0, 0.2127], ["Ga", 0.1667, 0.3333, 0.2127], ["Ga", 0.3333, 0.6667, 0.2127], ["Ga", 0.3333, 0.1667, 0.2127], ["Ga", 0.5, 0.5, 0.2127], ["Ga", 0.6667, 0.8333, 0.2127], ["Ga", 0.5, 0.0, 0.2127], ["Ga", 0.6667, 0.3333, 0.2127], ["Ga", 0.8333, 0.6667, 0.2127], ["Ga", 0.8333, 0.1667, 0.2127], ["N", 0.1667, 0.6667, 0.2258], ["N", 0.3333, 1.0, 0.2258], ["N", 0.1667, 0.1667, 0.2258], ["N", 0.3333, 0.5, 0.2258], ["N", 0.5, 0.8333, 0.2258], ["N", 0.5, 0.3333, 0.2258], ["N", 0.6667, 0.6667, 0.2258], ["N", 0.8333, 1.0, 0.2258], ["N", 0.6667, 0.1667, 0.2258], ["N", 0.8333, 0.5, 0.2258], ["N", 0.0, 0.8333, 0.2258], ["N", 1.0, 0.3333, 0.2258], ["H", 0.3333, 1.0, 0.2467], ["H", 0.1667, 0.1667, 0.2467], ["H", 0.3333, 0.5, 0.2467], ["H", 0.5, 0.8333, 0.2467], ["H", 0.6667, 0.6667, 0.2467], ["H", 0.6667, 0.1667, 0.2467], ["H", 0.8333, 0.5, 0.2467], ["H", 0.0, 0.8333, 0.2467], ["H", 1.0, 0.3333, 0.2467], ["O", 0.3048, 0.7594, 0.784], ["O", 0.9974, 0.8936, 0.7146], ["O", 0.7541, 0.417, 0.8537], ["O", 0.1402, 0.5626, 0.6819], ["O", 0.7777, 0.1693, 0.8177], ["O", 0.0927, 0.4188, 0.9225], ["Ge", 0.6803, 0.8521, 0.9], ["O", 0.2494, 0.0019, 0.8022], ["O", 0.6512, 0.9688, 0.9198], ["Ge", 0.095, 0.6597, 0.8483], ["Ge", 0.5905, 0.3819, 0.8481], ["O", 0.407, 0.0786, 0.6544], ["Ge", 0.1394, 0.226, 0.8545], ["O", 0.4919, 0.7113, 0.7548], ["O", 0.2733, 0.6885, 0.8442], ["O", 0.9925, 0.2587, 0.6501], ["Ge", 0.9316, 0.3434, 0.9425], ["O", 0.8239, 0.9195, 0.8799], ["O", 0.8294, 0.8732, 0.7666], ["O", 0.8686, 0.1907, 0.961], ["Ge", 0.6703, 0.0977, 0.7899], ["O", 0.64, 0.3095, 0.9623], ["O", 0.3664, 0.9418, 0.8679], ["Ge", 0.6756, 0.1237, 0.9052], ["O", 0.6337, 0.6446, 0.6612], ["O", 0.365, 0.6631, 0.6102], ["O", 0.1745, 0.8306, 0.6887], ["O", 0.5994, 0.9264, 0.657], ["O", 0.5564, 0.8274, 0.871], ["Ge", 0.1184, 0.9554, 0.8265], ["O", 0.3412, 0.1418, 0.9611], ["O", 0.1491, 0.8134, 0.7478], ["O", 0.9643, 0.4849, 0.9622], ["O", 0.376, 0.1963, 0.608], ["O", 0.9936, 0.5246, 0.8248], ["Ge", 0.5654, 0.2262, 0.6647], ["O", 0.9692, 0.0362, 0.6101], ["O", 0.64, 0.5753, 0.765], ["O", 0.4714, 0.2048, 0.8368], ["O", 0.8164, 0.691, 0.613], ["O", 0.6342, 0.8052, 0.6135], ["Ge", 0.5738, 0.9764, 0.6893], ["O", 0.8014, 0.6535, 0.9621], ["Ge", 0.8667, 0.2908, 0.6316], ["Ge", 0.4854, 0.8322, 0.6286], ["O", 0.1771, 0.3285, 0.6109], ["O", 0.1745, 0.121, 0.6497], ["O", 0.3725, 0.5027, 0.917], ["Ge", 0.3011, 0.5214, 0.8379], ["O", 0.5444, 0.3636, 0.675], ["Ge", 0.1722, 0.6787, 0.7604], ["O", 0.7714, 0.1716, 0.7605], ["Ge", 0.2777, 0.0634, 0.6311], ["O", 0.4301, 0.5569, 0.8626], ["Ge", 0.8376, 0.8064, 0.7981], ["Ge", 0.2726, 0.7498, 0.6837], ["O", 0.7127, 0.0108, 0.7111], ["Ge", 0.3892, 0.8041, 0.8734], ["Tb", 0.8767, 0.3157, 0.856], ["Ge", 0.395, 0.4338, 0.8878], ["O", 0.9657, 0.1676, 0.8525], ["O", 0.0363, 0.0106, 0.9621], ["Ge", 0.4972, 0.493, 0.6775], ["O", 0.7045, 0.7715, 0.8194], ["Ge", 0.5879, 0.445, 0.7892], ["O", 0.519, 0.1036, 0.7839], ["Ge", 0.0361, 0.4993, 0.7124], ["O", 0.5265, 0.1422, 0.9149], ["Ge", 0.4586, 0.7491, 0.7876], ["Ge", 0.9018, 0.5407, 0.7959], ["Ge", 0.0599, 0.781, 0.7165], ["Tb", 0.3448, 0.1092, 0.8845], ["Ge", 0.6711, 0.6835, 0.9511], ["O", 0.9888, 0.4553, 0.6158], ["O", 0.3996, 0.6013, 0.8081], ["O", 0.1783, 0.9032, 0.6142], ["O", 0.3254, 0.6393, 0.9625], ["O", 0.7892, 0.1571, 0.6087], ["O", 0.3004, 0.6956, 0.9011], ["O", 0.1969, 0.0037, 0.9144], ["O", 0.6932, 0.1201, 0.8701], ["O", 0.9213, 0.3217, 0.7124], ["O", 0.2342, 0.3442, 0.8276], ["Ge", 0.1652, 0.9839, 0.9486], ["O", 0.1488, 0.4418, 0.8651], ["O", 0.0282, 0.5776, 0.88], ["O", 0.4799, 0.9616, 0.6098], ["O", 0.0109, 0.5358, 0.771], ["O", 0.4313, 0.2906, 0.7831], ["O", 0.591, 0.1426, 0.6929], ["O", 0.9743, 0.9609, 0.8142], ["O", 0.2126, 0.337, 0.9644], ["O", 0.0768, 0.8035, 0.8446], ["O", 0.3404, 0.4611, 0.6646], ["O", 0.5107, 0.3693, 0.881], ["Tb", 0.7588, 0.9699, 0.8419], ["O", 0.9219, 0.7068, 0.7955], ["Ge", 0.4154, 0.149, 0.8026], ["O", 0.3235, 0.7485, 0.6505], ["Ge", 0.656, 0.6577, 0.6257], ["O", 0.8263, 0.2884, 0.9116], ["O", 0.5773, 0.489, 0.8233], ["O", 0.523, 0.5057, 0.6111], ["O", 0.1883, 0.5835, 0.7331], ["O", 0.1698, 0.8433, 0.9628], ["Ge", 0.8706, 0.9113, 0.7322], ["Ge", 0.5051, 0.1502, 0.9516], ["Ge", 0.3357, 0.4968, 0.9519], ["O", 0.9521, 0.0947, 0.7319], ["O", 0.1801, 0.0864, 0.8511], ["O", 0.6732, 0.828, 0.9645], ["O", 0.732, 0.306, 0.6477], ["O", 0.6486, 0.6963, 0.9156], ["O", 0.5029, 0.0047, 0.9641], ["O", 0.5083, 0.5277, 0.9636], ["Ge", 0.0741, 0.1742, 0.6309], ["O", 0.2408, 0.2694, 0.8851], ["O", 0.7194, 0.7695, 0.7184], ["Tb", 0.2115, 0.5059, 0.6402], ["O", 0.9486, 0.596, 0.7145], ["Ge", 0.5826, 0.6418, 0.7377], ["Ge", 0.1495, 0.5349, 0.896], ["Ge", 0.8365, 0.1585, 0.729], ["O", 0.4886, 0.5149, 0.7135], ["O", 0.592, 0.9145, 0.7992], ["O", 0.7301, 0.4092, 0.7907], ["O", 0.4218, 0.8356, 0.7044]]}, "definitions": "The barrier for holes is the channel's valence edge less the insulator's, and that for electrons is the insulator's conduction edge less the channel's. By our own rule, the glass's valence edge passes over one filled level for every 20 anions, which in oxides usually puts it 0.2 to 0.7 eV under the highest, and with nitrogen can put it further. Its conduction edge passes over up to as many empty levels that are spread over fewer than ten atoms.", "run_times": ["r²SCAN and HSE06 on the channel's crystal in our DFT code (4 atoms): 11 s on 16 vCPUs (Intel Xeon).", "melt, quench and vibrations of the glass with PET-MAD, 6 runs (112 atoms): 1,590 to 2,418 s each on 4 vCPUs (AMD EPYC, Intel Xeon).", "r²SCAN relaxation of the glass in our DFT code, 6 runs (112 atoms): 194 to 438 s each on 16 vCPUs (AMD EPYC, Intel Xeon).", "levels of the glass in our DFT code, once with HSE06 and twice with dielectric-dependent PBE0, 6 runs (112 atoms): 429 to 1,255 s each on 16 vCPUs (AMD EPYC, Intel Xeon).", "melt and quench of the insulator on the channel with PET-MAD, 10 runs (295 atoms): 761 to 1,491 s each on 16 vCPUs (AMD EPYC, Intel Xeon).", "r²SCAN relaxation of the stack in our DFT code, 10 runs (385 atoms): 508 to 1,031 s each on 16 vCPUs (AMD EPYC, Intel Xeon)."]}